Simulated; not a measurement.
{"formula": "Cs2TeS", "space_group": "Pnma", "property": "electric field gradients and quadrupole couplings", "method": {"name": "r²SCAN+rVV10", "program": "dft", "known_error": "In our tests on 74 crystals, 83 quadrupole couplings of various elements lay typically 10% from the measured ones, and within 25% four times in five, though small ones can be far off."}, "notes": ["The gradients are for atoms at rest. Vzz is the tensor's principal value of largest size. A coupling is the size of eQVzz/h, for the isotope's tabulated quadrupole moment Q (Stone, IAEA, INDC(NDS)-0833, 2021).", "Spin–orbit coupling is left out, which can move the gradients at and beside Te. In our tests it moved some heavy elements' by next to nothing, and Bi's in Bi₂Se₃ by over half.", "The remaining notes are on the crystal's structure and ground state.", "The gap in r²SCAN+rVV10 is typically 20 to 30% too narrow, by our tests."], "caution": "Some of these results are doubtful; see the notes after them.", "values": {"sites": {"Cs": {"Vzz_1e21_V_per_m2": -6.66, "asymmetry": 0.9, "isotope": "133Cs", "quadrupole_coupling_size_MHz": 0.552, "highest_NQR_line_MHz": 0.108}, "Te": {"Vzz_1e21_V_per_m2": 98.8, "asymmetry": 0.0}, "S": {"Vzz_1e21_V_per_m2": 18.2, "asymmetry": 0.27, "Vzz_axis": "towards a neighbouring Te", "isotope": "33S", "quadrupole_coupling_size_MHz": 30.5, "highest_NQR_line_MHz": 15.4}}}, "structure": {"cell": {"a": 9.411, "b": 10.055, "c": 6.801}, "sites": [["Cs", "8d", 0.1172, 0.0536, 0.2321], ["Te", "4c", 0.1391, 0.25, 0.719], ["S", "4c", 0.3564, 0.25, 0.5015]], "relaxed_in": "r²SCAN+rVV10", "starting_structure": "a calculated one from the Alexandria database"}, "ground_state": {"method": "r²SCAN+rVV10", "program": "dft", "energy_above_hull_meV_per_atom": 0, "magnetic_order": "none"}, "notes_on_the_results": {"notes": ["By Löwdin's projections, S's p orbital along the axis of Vzz holds 1.24 electrons, and the two across it 1.68 each on average. These counts move charge from anions to cations, so they compare only between sites with like neighbours, and to about 0.03 electron. In our tests such counts followed large changes of a gradient, but not always those of about 10%.", "Where the asymmetry is near 1, Vzz's sign and axis say little."]}, "run_times": {"this_property": ["r²SCAN+rVV10 single point with electric field gradients (16 atoms, 72 k-points): 16 s on 16 vCPUs (Intel Xeon).", "r²SCAN+rVV10 single point (16 atoms, 72 k-points): 28 s on 16 vCPUs (Intel Xeon).", "Together these used 12 vCPU-minutes."]}}